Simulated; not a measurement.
{"material": "amorphous Hf₅₀Y₃₃Zr₁₇ oxynitride with 22% N", "nominal_atomic_percent": {"Hf": 18.85, "N": 13.71, "O": 48.6, "Y": 12.44, "Zr": 6.41}, "how_its_cells_were_made": "The learned potential PET-MAD-S 1.6 cooled 6 melts of about 100 atoms (starting temperature 4400 to 4500 K) at 98 to 99 K/ps, with its pressure corrected to DFT's, to 45% of their starting temperature, and then to 300 K in a few ps. VASP, in r²SCAN+rVV10 without spin, then relaxed each glass's atoms and volume at 0 K. Springs kept the hot anions from pairing. So fast a quench leaves more disorder than a real glass has, and the composition may really crystallise or unmix.", "cell": "Number 4 of 6. One cell's values scatter about the glass's.", "atoms_in_the_cell": {"Hf": 19, "N": 14, "O": 49, "Y": 12, "Zr": 7}, "structure": {"method": "A learned potential's quench, last relaxed in r²SCAN+rVV10 by our DFT code.", "cubic_cell_side_angstrom": 10.947, "positions_angstrom": {"Hf": [[1.37, 4.28, 7.84], [7.26, 1.13, 5.98], [6.66, 4.02, 8.19], [1.22, 1.61, 2.83], [4.5, 6.23, 6.88], [0.84, 7.1, 9.45], [6.81, 9.01, 1.77], [9.84, 3.14, 5.0], [9.59, 9.72, 6.97], [1.45, 7.98, 6.29], [9.36, 10.85, 3.81], [9.42, 6.66, 7.07], [1.44, 1.23, 5.97], [0.99, 10.18, 9.03], [8.75, 6.53, 1.04], [4.1, 7.94, 3.99], [3.96, 4.5, 9.71], [9.42, 4.56, 9.62], [3.85, 6.84, 1.17]], "N": [[8.31, 10.27, 5.43], [0.38, 0.55, 4.37], [8.13, 10.42, 2.25], [0.88, 3.22, 6.13], [6.09, 2.23, 7.35], [8.52, 1.81, 3.97], [5.47, 3.24, 9.82], [10.85, 8.24, 7.9], [7.42, 2.32, 0.77], [8.1, 8.36, 0.21], [7.67, 5.5, 10.42], [5.35, 9.55, 3.5], [0.12, 0.27, 7.35], [2.88, 9.56, 5.04]], "O": [[10.77, 5.52, 8.37], [5.6, 10.56, 6.16], [7.87, 7.4, 2.79], [2.17, 6.38, 7.96], [3.01, 8.39, 2.19], [10.63, 1.2, 1.57], [3.75, 4.17, 4.65], [2.66, 5.31, 2.54], [3.03, 6.75, 5.59], [5.13, 6.7, 2.71], [5.65, 1.73, 4.73], [10.37, 3.7, 0.29], [8.88, 4.73, 4.63], [2.31, 6.38, 10.78], [3.48, 4.2, 7.5], [4.88, 10.7, 9.32], [2.16, 2.89, 1.44], [2.78, 1.84, 4.27], [2.26, 0.34, 10.08], [8.86, 2.35, 6.58], [5.78, 3.71, 2.7], [8.21, 2.88, 9.15], [8.35, 7.12, 5.45], [2.1, 3.76, 9.71], [0.22, 3.46, 3.33], [5.29, 5.78, 8.77], [5.52, 7.01, 5.23], [10.37, 0.4, 9.93], [0.12, 6.29, 5.85], [4.35, 1.28, 2.34], [2.1, 10.82, 2.16], [8.32, 5.2, 7.82], [10.46, 9.22, 2.69], [8.13, 8.24, 7.75], [5.14, 8.17, 7.57], [10.41, 6.11, 2.25], [0.66, 8.86, 10.5], [7.94, 4.87, 2.02], [1.35, 7.46, 4.01], [4.48, 4.91, 0.67], [5.09, 8.08, 0.19], [8.12, 0.17, 8.01], [10.38, 6.24, 10.64], [5.8, 4.7, 6.37], [10.81, 9.03, 5.39], [10.88, 3.04, 8.79], [3.38, 1.05, 6.72], [2.4, 9.23, 7.85], [5.95, 10.71, 0.76]], "Y": [[6.56, 1.2, 2.46], [9.2, 2.99, 1.98], [9.95, 7.32, 3.95], [6.77, 8.65, 5.91], [6.89, 5.58, 3.95], [1.72, 5.2, 4.51], [6.69, 7.57, 9.53], [9.76, 9.97, 0.7], [0.98, 5.05, 1.16], [3.82, 10.44, 0.71], [0.94, 2.06, 10.65], [6.53, 1.21, 9.82]], "Zr": [[4.23, 10.14, 7.62], [4.26, 0.11, 4.37], [1.39, 9.43, 3.46], [3.85, 3.38, 2.78], [4.51, 2.85, 6.17], [9.6, 1.55, 8.3], [6.49, 4.1, 0.69]]}}, "density": {"method": "The volume that VASP's r²SCAN+rVV10 gave after the learned potential's quench.", "known_error": "It was 4% from the measured density (root mean square) in 45 oxide glasses and dense films.", "g_per_cm3": 7.69}, "thermal_conductivity": {"method": "Calculated by the harmonic theory of Allen and Feldman, in r²SCAN+rVV10 without spin, by our plane-wave PAW DFT code. That relaxed the cell's atoms again at its volume, to 0.003 eV/Å, and found its force constants by perturbation theory, at 500 eV and Γ. They were interpolated to 4×4×4 wavevectors, with the long-ranged forces of the Born charges. A mode's diffusivity sums its couplings to the others by the heat flux, and we gave that sum's delta function a Gaussian's standard deviation of 1.1 meV, which is four spacings of the lower half of the modes. The modes have Bose–Einstein statistics, and the structure is frozen at every temperature. Anharmonicity, the long free paths of sound waves, any electrons' heat and a film's interfaces are left out.", "known_error": "It usually reads low, and it failed its check on films. For about 55 bulk oxide glasses at room temperature, it gave a median 0.8 of the measured value, and 0.65 to 1.1 for eight in ten. About a quarter of those were measured as diffusivities, which we multiplied by our own heat capacities. For 19 oxide and nitride films the median was 0.8 too, but that range was 0.5 to 1.6, and it predicted the changes between one laboratory's films no better than assuming none. In–Zn and In–Ga–Zn oxides read 0.45 to 0.75, and no oxide of Hf or Zr could be checked. Other temperatures are nearly unchecked, and the cold values can be much lower still, as Si₃N₄'s was at 100 K.", "cautions": ["Some of these results are doubtful; see the notes after them."], "at_300_k_w_per_m_k": 0.834, "along_x_y_and_z_at_300_k_w_per_m_k": [0.834, 0.837, 0.831], "by_temperature_w_per_m_k": {"100 K": 0.427, "150 K": 0.583, "200 K": 0.697, "250 K": 0.778, "300 K": 0.834, "400 K": 0.903, "500 K": 0.941, "600 K": 0.963}, "notes_on_the_results": {"cautions": ["In this cell, the Bragg reflections are near or over our limit for a glass, so there may be some crystalline order."]}}, "dielectric_response": {"method": "Perturbation theory in r²SCAN+rVV10 by our DFT code, on a shifted 2×2×2 mesh, with the ions' part from the harmonic modes at Γ. One soft mode can dominate that part in a cell.", "known_error": "These weren't themselves checked against measurements. In 356 oxide cells both constants were a median 2% above those of a method in VASP, whose static constant erred by about 25% against measured oxides. That one was 1.6 to 1.8 times too high for five of nine films with much La or Zr, and only 0.4 to 0.6 of the four highest measured constants, those of Nb₂O₅, SrTa₂O₆, LaLuO₃ and a bismuth borate.", "electronic_dielectric_constant": 5.0, "static_dielectric_constant": 23.8, "mean_born_charges_e": {"Hf": 4.71, "N": -3.15, "O": -2.59, "Y": 3.96, "Zr": 4.85}}, "run_times": ["r²SCAN+rVV10 relaxation, perturbation theory with a field and Allen–Feldman sums in our DFT code (101 atoms): 803 s on 16 vCPUs (AMD EPYC)."]}